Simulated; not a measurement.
{"formula": "LaMnGe3", "space_group": "I4mm", "property": "magnetic moments under pressure", "method": {"name": "r²SCAN, from cells of slightly less and more volume with the shape and atoms relaxed, at 0 K", "program": "dft", "known_error": "In our tests of r²SCAN on three strongly magnetic metals, the net moment's fall with pressure was within 12% of the measured one in two of them, but three times too small in YFe₂, and in 29 crystals whose d ln m/d ln V was 1 or more, another meta-GGA found no magnetic order in half, and typically differed by a factor of two in the rest."}, "notes": ["The remaining notes are on the crystal's structure and ground state.", "A non-collinear magnetic order, of which none was calculated, may be lower.", "r²SCAN can give a metal moments that are too large, or that the real one lacks, and can choose the wrong order."], "caution": "The crystal's structure or ground state is in some doubt; see the notes after the results.", "values": {"log_moment_slope_with_log_volume": 1.56, "hydrostatic_bulk_modulus_GPa": 71.6}, "structure": {"cell": {"a": 4.496, "c": 9.972}, "sites": [["La", "2a", 0, 0, 0], ["Mn", "2a", 0, 0, 0.3334], ["Ge", "2a", 0, 0, 0.5737], ["Ge", "4b", 0, 0.5, 0.2359]], "relaxed_in": "r²SCAN", "starting_structure": "a calculated one from the Alexandria database"}, "ground_state": {"method": "r²SCAN", "program": "dft", "energy_above_hull_meV_per_atom": 115, "magnetic_order": "antiferromagnetic", "kind_of_order_is_decided_in_this_method": false}, "notes_on_the_results": {"notes": ["With 2% less and more volume (steps of 0.02 in ln V), and the shape and atoms relaxed, in the same magnetic order, the pressure changes by +1.51 and −1.35 GPa, which is a bulk modulus of 71.6 GPa. Each 1% of volume changes a by 0.35% and c by 0.31%.", "The integral of the spin density's size, which is 0.77 μB per atom, changes by −3.16% when squeezed and by +3.10% when stretched, so d ln m/d ln V is 1.56.", "The remaining notes are on the crystal's structure and ground state.", "Another structure of this formula, one built by analogy with a form of LaCrGe₃, in space group P6_3/mmc, lies 65 meV per atom below the crystal.", "The magnetic order is undecided, since the lowest states are too close to rank with confidence.", "In its magnetic order, a distortion strains the crystal by up to 0.7% and shifts atoms by up to 0.07 Å, which is averaged out in the structure that is given."]}, "run_times": {"this_property": ["r²SCAN relaxation in a fixed cell, 9 runs (20 atoms, 225 k-points, spin-polarised): from 2.5 min (3 steps) to 6.2 min (6 steps) on 16 vCPUs, summing to 35 min."]}}